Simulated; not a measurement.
{"formula": "ZrCoSn", "space_group": "P-62m", "property": "plasma frequency and Fermi velocity", "method": {"name": "r²SCAN", "program": "The DFT code and BoltzTraP2 26.3.1", "known_error": "In our tests on 28 metals, its plasma frequencies missed the measured ones by 13% in the median and were mostly too high, most of all in the magnets Fe and FeSn, at 1.7 and 2.6 times the measured."}, "notes": ["BoltzTraP2 interpolated the bands from 406 irreducible k-points. The sums over the Fermi surface are at 300 K, without spin–orbit coupling. The plasma frequency is Drude's, unscreened. All electrons are taken to have one mean free path λ, which isn't calculated. Correlations that make electrons heavier are left out.", "These are the figures of the magnetic order that is given, and can change much with that order.", "The remaining notes are on the crystal's structure and ground state.", "r²SCAN puts the magnetic metals Cr, Fe and Co too low in energy beside many of their compounds, so one that has been made can seem unstable, most of all where that element is among its competing phases.", "r²SCAN can give a metal moments that are too large, or that the real one lacks, and can choose the wrong order."], "values": {"plasma_frequency_eV": 1.77, "rms_fermi_velocity_1e5_m_per_s": 3.16, "resistivity_times_mean_free_path_1e-16_ohm_m2": 51.6, "lowest_plasma_frequency_eV": 0.87, "highest_plasma_frequency_eV": 2.81, "resistivity_times_mean_free_path_along_best_axis_1e-16_ohm_m2": 20.7, "resistivity_times_mean_free_path_along_worst_axis_1e-16_ohm_m2": 203}, "structure": {"cell": {"a": 7.137, "c": 3.597}, "sites": [["Zr", "3f", 0.3944, 0, 0], ["Co", "1a", 0, 0, 0], ["Co", "2d", "1/3", "2/3", 0.5], ["Sn", "3g", 0.7359, 0, 0.5]], "relaxed_in": "r²SCAN", "starting_structure": "a measured one from the Crystallography Open Database"}, "ground_state": {"method": "r²SCAN", "program": "dft", "energy_above_hull_meV_per_atom": 20, "magnetic_order": "antiferromagnetic"}, "notes_on_the_results": {"notes": ["The plasma frequency is 0.87 eV in the ab plane and 2.81 along c, with a root mean square of 1.77.", "The resistivity times λ is 203 × 10⁻¹⁶ Ω m² in the ab plane and 20.7 along c, with a harmonic mean of 51.6."]}, "run_times": {"this_property": ["r²SCAN single point with band energies, 5 runs (9 atoms, 686 k-points, spin-polarised): from 41 s (bands at 63 k-points) to 77 s (bands at 320 k-points) on 16 vCPUs (AMD EPYC), summing to 5.4 min.", "BoltzTraP2, band interpolation and Boltzmann transport, 3 runs (9 atoms, 10 bands): from 3 s (63 irreducible k-points) to 4 s (406 irreducible k-points) on 4 vCPUs (AMD EPYC), summing to 10 s.", "Together these used 88 vCPU-minutes."]}}